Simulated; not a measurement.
{"formula": "MnIn2Zr2Se6", "space_group": "C2/m", "property": "effective masses", "method": {"name": "r²SCAN+rVV10 without spin–orbit coupling or phonons, as the bare bands' conductivity masses, averaged over each edge's carriers at 300 K", "program": "The DFT code and BoltzTraP2 26.3.1", "known_error": "We have no test on magnets, whose masses depend strongly on the functional."}, "notes": ["A carrier's mass is the harmonic mean over directions.", "The distance to the next band is the least at one k-point, among the states within 0.1 eV of the edge.", "The masses are averaged over magnetic domains.", "Spin–orbit coupling on its heavy atoms can change the masses markedly.", "The moments are held in their order, which a real crystal may have lost at 300 K. Another order, even of nearly the same energy, can halve or double a heavy mass.", "The remaining notes are on the crystal's structure and ground state.", "r²SCAN+rVV10 can choose the wrong magnetic order, or give one to a crystal that really has none."], "caution": "Some of these results are doubtful; see the notes after them.", "structure": {"cell": {"a": 6.644, "b": 11.487, "c": 7.88, "beta": 106.2}, "sites": [["Mn", "2a", 0, 0, 0], ["In", "4h", 0, 0.1661, 0.5], ["Zr", "4g", 0, 0.3326, 0], ["Se", "4i", 0.267, 0, 0.7969], ["Se", "8j", 0.2379, 0.1681, 0.2067]], "relaxed_in": "r²SCAN+rVV10", "starting_structure": "a calculated one from the Alexandria database"}, "values": {"electron_mass_mₑ": 0.86, "electron_masses_by_direction_mₑ": {"at 2° from a": 0.41, "along b": 1.5, "at 2° from the normal to the ab plane": 2.3}, "electron_density_of_states_mass_mₑ": 3.1, "effective_density_of_conduction_states_at_300_K_per_cm3": 1.4e+20, "distance_to_the_next_conduction_band_of_its_spin_eV": 0.04, "hole_mass_mₑ": 0.33, "hole_masses_by_direction_mₑ": {"at 5° from the normal to the ab plane": 0.16, "at 5° from a": 0.42, "along b": 2.0}, "hole_density_of_states_mass_mₑ": 0.53, "effective_density_of_valence_states_at_300_K_per_cm3": 9.6e+18, "distance_to_the_next_valence_band_of_its_spin_eV": 0.56}, "ground_state": {"method": "r²SCAN+rVV10", "program": "dft", "energy_above_hull_meV_per_atom": 49, "magnetic_order": "antiferromagnetic"}, "notes_on_the_results": {"notes": ["The gap of these bands, 0.17 eV, is well under HSE06's, 0.45, so a light band's mass is probably too light.", "The real crystal may be a metal, without these band edges.", "The magnetic cell is twice as large as the crystal's primitive cell. That folds the bands, so the next band can be the same one, brought from another wavevector.", "The remaining notes are on the crystal's structure and ground state.", "Calculated moments can open a gap as narrow as this crystal's in one that is really a metal, as r²SCAN's do in TaSe₂, though a real gap may also be wider."]}, "run_times": {"this_property": ["r²SCAN+rVV10 single point with band energies, 7 runs (22 atoms, 192 k-points, spin-polarised): from 1.7 min (bands at 1 k-point) to 3.5 min (bands at 320 k-points) on 16 vCPUs (AMD EPYC), summing to 17 min.", "BoltzTraP2, band interpolation and Boltzmann transport (22 atoms, 12 bands, 616 irreducible k-points): 37 s on 4 vCPUs (AMD EPYC).", "Together these used 4.7 vCPU-hours."]}}